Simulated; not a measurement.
{"formula": "TiOBr", "space_group": "Pmmn", "property": "orbital make-up of the electronic states", "method": {"name": "r²SCAN+U+rVV10 (U = 1.4 eV on Ti), with Löwdin's projections of the states", "program": "our DFT code", "known_error": "In our tests on eleven compounds of Cr to Ni, VASP's U, which acts on other orbitals than our DFT code's, gave the d states 1 to 9 points more of the valence edge, in one made the lowest empty state another band's, and moved the d states' centre up by up to 0.4 eV and the anion's p down by up to 0.6 in the five where those were compared, while another choice of orbitals often changes a share by 10 to 60% of itself."}, "notes": ["Our DFT code projects the states on free atoms' orbitals, made orthogonal by Löwdin's method, and our own script averages over energy, so counts and shares are approximate.", "A shell's centre is the mean energy of the middle 80% of its filled states, over all its element's atoms, and its marks are the means around their 10% and 90% points. Its count includes its share of the bonds, so a formally empty shell has one too.", "What a shell has below the lowest energy that is counted, as in the 2s bands of N, O and F, is left out, so its count can be short.", "Energies are from the valence-band top, and states are counted down to −12 eV. A shell may have gaps between its marks, so its centre is a mean and needn't be a level. Weight in a distant band can pull a mark far out, and the centre too.", "The U lowers the filled states of the shell that it acts on and raises the empty ones, so these figures depend on its size.", "The shares of the highest filled and the lowest empty state are means over any states that are degenerate with them. Those within 0.3 eV can differ, since a flatter band nearby can outweigh that state.", "The rest of the states lies in shells that aren't named, such as most elements' outer s, or in no orbital, as between the atoms. Most metals' empty p shells aren't projected on, so their neighbours' counts and shares take in part of that weight.", "These states are calculated without spin–orbit coupling, which would split Br 4p.", "The remaining notes are on the crystal's structure and ground state.", "r²SCAN+U+rVV10 can choose the wrong magnetic order, or give one to a crystal that really has none.", "A U can give moments to a compound with one d electron that really has none, as it does the metal SrVO₃, and VO₂, whose ions really pair."], "caution": "The crystal's structure or ground state is in some doubt; see the notes after the results.", "structure": {"origin_choice": 2, "cell": {"a": 3.522, "b": 3.777, "c": 8.504}, "sites": [["Ti", "2a", 0.25, 0.25, 0.1107], ["O", "2b", 0.25, 0.75, 0.0495], ["Br", "2b", 0.25, 0.75, 0.6705]], "relaxed_in": "r²SCAN+U+rVV10 (U = 1.4 eV on Ti)", "starting_structure": "a measured one from the Crystallography Open Database"}, "values": {"filled_shells": {"Ti 3d": {"electrons_per_atom": 2.2, "centre_eV": -2.89, "lower_mark_eV": -5.9, "upper_mark_eV": -0.2}, "O 2p": {"electrons_per_atom": 5.0, "centre_eV": -4.93, "lower_mark_eV": -6.3, "upper_mark_eV": -3.2}, "Br 4p": {"electrons_per_atom": 5.4, "centre_eV": -3.05, "lower_mark_eV": -4.5, "upper_mark_eV": -2.0}}, "shares_within_0.3_eV_of_the_valence_band_top_percent": {"Ti 3d": 81, "Br 4p": 9, "O 2p": 9, "the rest": 2}, "shares_within_0.3_eV_of_the_conduction_band_bottom_percent": {"Ti 3d": 93, "O 2p": 3, "Br 4p": 3, "the rest": 1}, "shares_of_the_highest_filled_state_percent": {"Ti 3d": 73, "O 2p": 13, "Br 4p": 12, "the rest": 1}, "shares_of_the_lowest_empty_state_percent": {"Ti 3d": 97, "Br 4p": 2, "O 2p": 1}}, "ground_state": {"method": "r²SCAN+U+rVV10", "program": "our DFT code", "energy_above_hull_meV_per_atom": 0, "magnetic_order": "antiferromagnetic"}, "notes_on_the_results": {"notes": ["The remaining notes are on the crystal's structure and ground state.", "The crystal's relaxation began in space group P2_1/m with 12 atoms in the primitive cell, and ended within 0.03 Å of the higher symmetry of space group Pmmn.", "The electrons with a U may settle in several states, and this is the lowest that a search found in this cell."]}, "run_times": {"this_property": ["Our DFT code, r²SCAN+U+rVV10 single point with density of states (12 atoms, 84 k-points, 840-point k-mesh for the density of states, spin-polarised): 73 s on 16 vCPUs (AMD EPYC)."]}}